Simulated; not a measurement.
{"fragment": "CH2C(C)CHC", "formula": "C5H3", "covered_by": "O*, 10 in the cell, or 9.8 a nm²", "face": "Ru(0001)", "about": "Part of a network of reactions for the thermal atomic layer deposition of Ru on itself. The slab was cut from the crystal at rev-vdW-DF2's lattice (a = 2.711, c = 4.276 Å), and is 6.4 Å thick, with its lowest 50% of atoms held. In rev-vdW-DF2's tests of this slab with Cl, CO and an adatom, a finer k-mesh than the energies' moved an energy of adsorption by up to 0.01 eV (0.5%), a wider cell (where the site was the same) by 0.01 eV (0.6%), and more held layers by 0.07 eV (3.3%), where the percentages are of those energies' mean size.", "method": "Plane-wave PAW DFT in our DFT code. rev-vdW-DF2 made the structures and vibrations, from starts that learned potentials proposed, and r²SCAN+rVV10, optB88-vdW and RPBE are single points on those structures. optB88-vdW is close kin to rev-vdW-DF2, so their agreement shows little. RPBE has no dispersion, so it binds large fragments too weakly, to the slab and to each other. A star marks what is adsorbed. Energies are electronic, with no zero-point energy unless they say so. PET-MAD ran with D3 dispersion. The slab is Ru64, with its lowest 32 atoms held, in a cell of 1.02 nm² by 25 Å, with a dipole correction. Its k-mesh is 2×2 shifted for structures and 3×3 shifted for energies, which are extrapolated from a Gaussian smearing of 0.2 eV. Each energy had a search for lower electronic states. rev-vdW-DF2's also tested for a magnet, and the other methods have spin only where it found one. In a bond or a structure the slab's atoms are marked (s) and the layer's (l), and z is from the slab's highest atom under the layer alone. Atoms count as bonded within 1.22 times the sum of their covalent radii plus 0.1 Å, and hollows of different stacking aren't told apart. Wavenumbers are with the slab held still, so by the reduced mass the stretch of a bond to one of its atoms is too low, by up to about half where that atom is much the lighter. The layer is held still too, so the stretch of a heavy atom's bond to one of its light atoms can be several times too low. The layer's copies are spectators, and whatever the equation names is added to them. Every structure has that same count, which stay whole on the slab but are arranged anew, and its energy is taken against the layer alone, as its own search arranged it, which needn't be the lowest way. What is added can squeeze the spectators into the rest of a small cell, which can cost more than on a wide face at this coverage. Only a metal atom that is added, bare or in a complex, may bond to spectators, and not if one of its ligands is their like. Any other bond to one counts as another species, and so as another step. Whether such a layer would form, or last at a process's temperature, isn't tested here.", "the_layer_alone_in_rev-vdW-DF2": {"copies_by_their_bonds": {"O to 3 Ru": 10}}, "known_errors": ["Against 9 binding energies of H, O and small molecules on Ru, Rh and Ir, derived from measurements, the mean absolute error was 0.33 eV (29% of the mean size) in rev-vdW-DF2, 0.49 (43%) in r²SCAN+rVV10, 0.33 (29%) in optB88-vdW and 0.29 (25%) in RPBE. In rev-vdW-DF2, all of them were too strong. RPBE's error is mostly that of NH₃ and two alkanes, which it binds too weakly or not at all. In rev-vdW-DF2, 7 differences between them of over 0.2 eV (0.61 on average) were 25% off, and 100% had the right sign. So rev-vdW-DF2 missed our pass mark (0.2 eV and 25%, with differences under 50% off and 85% right in sign). Trends between faces are barely tested. No measured case had a halogen, a precursor or a large ligand, or was on Mo or a compound.", "That check is of clean faces. Among spectators only two values were checked, water's binding among O on Ru and CO's barrier to burning among O on Rh (with 0.44 of a layer, against the measured 0.5), and the mean absolute error was 0.18 eV (20% of the mean size) in rev-vdW-DF2, 0.33 (37%) in r²SCAN+rVV10, 0.18 (21%) in optB88-vdW and 0.27 (30%) in RPBE. These are too few for a pass.", "A lower arrangement may exist. A fragment that is no step's reactant has seldom had such a start.", "Of 161 random states and tops on covered faces, a search twice as long from another seed found one lower by over 0.1 eV for 29 (18%), by 1.12 eV at most, and only a higher one for 25. It found one for 1 of the 2 that had none.", "In 14 random cases with no spin in the narrower cells, VASP's r²SCAN+rVV10 gave the saddles' heights over their two ends within 0.008 eV of this program's on average (1.0% of their mean size), and 0.04 eV at worst."], "search": "The learned potential PET-MAD relaxed 56 starts, and then 32 changes to the lowest. Some were set aside, as it broke up (5 starts); it bonded to a spectator (4 starts); a spectator rose out of contact with the slab (1 start). Another learned potential relaxed the lowest again. DFT relaxed 5 of the proposed structures.", "reaction": "5 CH4(g) → CH2C(C)CHC* + 8.5 H2(g)", "its_energy_eV": {"covered": {"rev-vdW-DF2": 6.28, "r²SCAN+rVV10": 6.78, "optB88-vdW": 6.47, "RPBE": 8.35, "range": "2.07 eV, 30% of their mean size (0.50 eV without RPBE)", "signs": "agree"}, "clean": {"rev-vdW-DF2": 4.3, "r²SCAN+rVV10": 4.79, "optB88-vdW": 4.49, "RPBE": 6.11}}, "rise_from_the_clean_face_eV": {"rev-vdW-DF2": 1.98, "r²SCAN+rVV10": 1.99, "optB88-vdW": 1.98, "RPBE": 2.24, "range": "0.26 eV, 13% of their mean size (0.01 eV without RPBE)", "signs": "agree"}, "in_rev-vdW-DF2": {"bonded": "C to 3 Ru (×2); C to 1 Ru (×3)", "bonded_on_the_clean_face": "C to 3 Ru (×2); C to 1 Ru (×3)", "bonds_to_the_slab_Å": {"C1–Ru(s)": [1.98, 2.0, 2.02], "C2–Ru(s)": [2.33], "C4–Ru(s)": [2.25], "C5–Ru(s)": [1.96, 1.98, 2.02], "C6–Ru(s)": [2.4]}, "own_bonds_Å": {"C1–C2": 1.41, "C2–H3": 1.09, "C2–C4": 1.48, "C4–C5": 1.44, "C4–C6": 1.4, "C6–H7": 1.09, "C6–H8": 1.09}, "bader_charge_e": -0.67, "bader_charges_e": {"C1": -0.4, "C2": -0.06, "H3": 0.11, "C4": -0.01, "C5": -0.41, "C6": -0.09, "H7": 0.1, "H8": 0.1}, "work_function_eV": {"the_layer_alone": 6.38, "with_it": 5.6}, "wavenumbers_cm-1": "200 223 270 333 421 488 557 587 625 679 722 750 769 895 927 1023 1139 1268 1323 1367 1461 3058 3075 3154", "to_the_nearest_spectators_Å": ["H8–O(l) 2.26", "C5–O(l) 2.74", "C1–O(l) 2.80"], "structure_Å": "C1 0.00 0.00 1.19; C2 -0.58 -0.93 2.07; H3 -1.34 -0.70 2.83; C4 0.17 -2.20 2.05; C5 1.30 -2.15 1.16; C6 -0.29 -3.49 2.36; H7 0.43 -4.29 2.52; H8 -1.30 -3.64 2.75; Ru(s) 1.43 -0.62 -0.07; Ru(s) 0.00 1.64 0.08; Ru(s) -1.33 -0.75 -0.13; Ru(s) -0.06 -3.09 0.00; Ru(s) 2.72 -3.04 0.09; O(l) -2.62 -4.56 1.16; O(l) 2.84 0.11 1.22; O(l) -1.46 2.39 1.22"}, "run_times": ["a search for a fragment's layers with the learned potential PET-MAD (82 atoms): 707 s on 16 vCPUs (AMD EPYC).", "anneals by molecular dynamics, and relaxations with a learned potential, and not DFT (74 atoms): 107 s on one shared H100.", "relaxations with a learned potential, and not DFT, 2 runs (74 to 82 atoms): 1 to 2 s each on one shared H100.", "rev-vdW-DF2 relaxation of a slab in our DFT code, 10 runs (74 to 82 atoms): 36 to 235 s each on 16 vCPUs (AMD EPYC, Intel Xeon).", "rev-vdW-DF2 single point on a slab in our DFT code, with a search for lower electronic states, 4 runs (74 to 82 atoms): 19 to 350 s each on 16 vCPUs (AMD EPYC).", "a search for a fragment's poses with the learned potential PET-MAD (72 atoms): 352 s on 16 vCPUs (AMD EPYC).", "a search for a fragment's poses among spectators with the learned potential PET-MAD (82 atoms): 288 s on 16 vCPUs (AMD EPYC).", "r²SCAN+rVV10 single point on a slab in our DFT code, with a search for lower electronic states, 2 runs (74 to 82 atoms): 116 to 214 s each on 16 vCPUs (AMD EPYC).", "optB88-vdW single point on a slab in our DFT code, with a search for lower electronic states, 2 runs (74 to 82 atoms): 38 to 92 s each on 16 vCPUs (AMD EPYC).", "RPBE single point on a slab in our DFT code, with a search for lower electronic states, 2 runs (74 to 82 atoms): 33 to 42 s each on 16 vCPUs (AMD EPYC).", "rev-vdW-DF2 force constants of an adsorbate by finite differences in our DFT code, 2 runs (82 atoms): 338 to 658 s each on 16 vCPUs (AMD EPYC)."]}